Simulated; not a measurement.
{"formula": "BaBi2O4", "space_group": "R-3m", "property": "lattice thermal conductivity", "of": {"temperature_K": 300}, "method": {"name": "harmonic phonons by finite displacements in r²SCAN+rVV10", "program": "Our DFT code for the forces and phonopy 4.13 for the interpolation, with our own scripts for the force constants and sums", "known_error": "In our tests of r²SCAN, 11 of 136 crystals with a measured structure had an imaginary mode, and in 7 crystals whose lowest mode was at 20i to 73i cm⁻¹, VASP's lay within 9 cm⁻¹ of it."}, "notes": ["Wavevectors q are in the reciprocal axes of the conventional cell.", "The vibrations are calculated without spin–orbit coupling, which can shift them with such heavy atoms.", "The remaining notes are on the crystal's structure and ground state.", "Without spin–orbit coupling, a wide gap in r²SCAN+rVV10 of an oxide of Bi is typically within about 10% of the measured edge of absorption."], "structure": {"cell": {"a": 4.024, "c": 30.299}, "sites": [["Ba", "3a", 0, 0, 0], ["Bi", "6c", 0, 0, 0.2242], ["O", "6c", 0, 0, 0.1093], ["O", "6c", 0, 0, 0.2907]], "relaxed_in": "r²SCAN+rVV10", "starting_structure": "a calculated one from the Alexandria database"}, "values": {"conductivity_W_per_m_K": null}, "ground_state": {"method": "r²SCAN+rVV10", "program": "our DFT code", "energy_above_hull_meV_per_atom": 96, "magnetic_order": "none"}, "notes_on_the_results": {"notes": ["No conductivity was calculated, since the Boltzmann equation needs every phonon to be real.", "There are imaginary modes at 5 of the 8 wavevectors that were calculated. The lowest calculated mode is 118i cm⁻¹ at q = (1/4, 1/4, 3/2). It has 94% of its kinetic energy on O, and moves the atoms mostly perpendicular to c. O moves furthest. So the crystal would distort at 0 K, unless zero-point motion prevents it. Heat can make such a structure stable, which harmonic phonons can't show. The interpolation between the waves goes down to 191i cm⁻¹, which may be its own error.", "The remaining notes are on the crystal's structure and ground state.", "The crystal lies 96 meV per atom above another structure of this formula, one built by analogy with a form of SrBi₂O₄, in space group C2/m."]}, "run_times": {"this_property": ["Our DFT code, r²SCAN+rVV10 single point, 9 runs (7 atoms, 128 k-points): 7 to 17 s each on 4 vCPUs (AMD EPYC), summing to 2.1 min.", "Our DFT code, r²SCAN+rVV10 single point, 46 runs: from 8 s (14 atoms, 64 k-points) to 25 s (28 atoms, 32 k-points) on 16 vCPUs, summing to 12 min.", "Our DFT code, r²SCAN DFPT permittivity and Born charges with their ground state (7 atoms, 121 k-points, further k-points of its own for the field's response): 19 s on 4 vCPUs (AMD EPYC).", "phonopy, phonon spectrum and thermal properties from given force constants (7 atoms): 2 s on 4 vCPUs (AMD EPYC).", "phonopy, phonon density of states from given force constants (7 atoms): 2 s on 4 vCPUs (AMD EPYC).", "Together these used 3.2 vCPU-hours."]}}